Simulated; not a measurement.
{"formula": "SmZn2", "space_group": "Imma", "property": "plasma frequency and Fermi velocity", "method": {"name": "r²SCAN", "program": "Our DFT code and BoltzTraP2 26.3.1", "known_error": "In our tests on 28 metals, its plasma frequencies missed the measured ones by 13% in the median and were mostly too high, most of all in the magnets Fe and FeSn, at 1.7 and 2.6 times the measured."}, "notes": ["BoltzTraP2 interpolated the bands from 1879 irreducible k-points. The sums over the Fermi surface are at 300 K, without spin–orbit coupling. The plasma frequency is Drude's, unscreened. All electrons are taken to have one mean free path λ, which isn't calculated. Correlations that make electrons heavier are left out.", "The remaining notes are on the crystal's structure and ground state.", "Sm is calculated as trivalent, with its 4f electrons held in the core, so their moment and levels are left out. Its PAW file is pslibrary's, regenerated with an added f projector that was set by agreement with VASP."], "caution": "The crystal's structure or ground state is in some doubt; see the notes after the results.", "structure": {"cell": {"a": 4.517, "b": 7.32, "c": 7.437}, "sites": [["Sm", "4e", 0, 0.25, 0.037], ["Zn", "8h", 0, 0.0527, 0.6653]], "relaxed_in": "r²SCAN", "starting_structure": "a measured one from the Crystallography Open Database"}, "values": {"plasma_frequency_eV": 3.9, "rms_fermi_velocity_1e5_m_per_s": 3.92, "resistivity_times_mean_free_path_1e-16_ohm_m2": 14.2, "lowest_plasma_frequency_eV": 3.38, "highest_plasma_frequency_eV": 4.27, "resistivity_times_mean_free_path_along_best_axis_1e-16_ohm_m2": 13.2, "resistivity_times_mean_free_path_along_worst_axis_1e-16_ohm_m2": 16.6}, "ground_state": {"method": "r²SCAN", "program": "our DFT code", "energy_above_hull_meV_per_atom": 0, "magnetic_order_without_4f_moments": "none"}, "notes_on_the_results": {"notes": ["The plasma frequency is 4.27 eV along a, 4.00 along c and 3.38 along b, with a root mean square of 3.90.", "The resistivity times λ is 13.2 × 10⁻¹⁶ Ω m² along c, 13.2 along a and 16.6 along b, with a harmonic mean of 14.2.", "The remaining notes are on the crystal's structure and ground state.", "Learned potentials relaxed some other structures of this formula and put them higher, and DFT didn't calculate them, so one may still be lower."]}, "run_times": {"this_property": ["Our DFT code, r²SCAN single point with band energies (6 atoms, 360 k-points, bands at 115 k-points): 8 s on 4 vCPUs (AMD EPYC).", "Our DFT code, r²SCAN single point with band energies, 6 runs (6 atoms, 360 k-points): from 8 s (bands at 712 k-points) to 17 s (bands at 1,879 k-points) on 16 vCPUs, summing to 72 s.", "BoltzTraP2, band interpolation and Boltzmann transport, 4 runs (6 atoms, 5 bands): from 5 s (115 irreducible k-points) to 18 s (1,879 irreducible k-points) on 4 vCPUs (Intel Xeon), summing to 33 s.", "Together these used 22 vCPU-minutes."]}}